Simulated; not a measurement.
{"formula": "PbTi2O5", "space_group": "Pmmn", "property": "shifts of the vibrations at Γ with pressure", "method": {"name": "harmonic modes at Γ, from force constants by perturbation theory in r²SCAN, in cells with 2% less and more volume, with the shape and atoms relaxed", "program": "The DFT code, with our own scripts for the modes and their slopes", "known_error": "In our tests on 14 insulators without moments, half of 62 measured slopes, all under 10 cm⁻¹ per GPa, were met within 0.4, and nine in ten within 1.1."}, "notes": ["A Grüneisen parameter is −d ln ν/d ln V, and a slope is that times the frequency over the bulk modulus, both at zero pressure and 0 K.", "Under 50 cm⁻¹ neither a Grüneisen parameter nor a slope counts as a value, since a small error in the forces can change them much.", "In our tests, two codes' Grüneisen parameters differed by up to 0.15 for lines above 170 cm⁻¹, and mostly by up to 0.4 for those from 90 to 150, and none under 90 was compared. For a line near 90 cm⁻¹ that pressure softens fast, they were −5.9 and −4.4.", "Polar modes are taken at their transverse frequencies.", "The vibrations are calculated without spin–orbit coupling, which can shift them with such heavy atoms.", "The remaining notes are on the crystal's structure and ground state.", "The gap in r²SCAN is typically 20 to 30% too narrow, by our tests."], "caution": "Some of these results are doubtful; see the notes after them.", "values": {"highest_mode_slope_cm-1_per_GPa": -0.2, "highest_mode_gruneisen_parameter": -0.01, "least_gruneisen_parameter_of_modes_from_50_cm-1": -0.5, "modes": [{"frequency_cm-1": 33, "symmetry": "B2g", "allowed_in": "Raman", "gruneisen_parameter": null, "slope_cm-1_per_GPa": null, "kinetic_energy_and_motion": "Pb 100%"}, {"frequency_cm-1": 48, "symmetry": "B3u", "allowed_in": "infrared", "gruneisen_parameter": null, "slope_cm-1_per_GPa": null, "kinetic_energy_and_motion": "Pb 46%, O 29%, Ti 26%"}, {"frequency_cm-1": 52, "symmetry": "Ag", "allowed_in": "Raman", "gruneisen_parameter": 0.9, "slope_cm-1_per_GPa": 1.7, "kinetic_energy_and_motion": "Pb 82%"}, {"frequency_cm-1": 70, "symmetry": "B3g", "allowed_in": "Raman", "gruneisen_parameter": 1.9, "slope_cm-1_per_GPa": 4.5, "kinetic_energy_and_motion": "Pb 95%"}, {"frequency_cm-1": 97, "symmetry": "B2u", "allowed_in": "infrared", "gruneisen_parameter": 2.4, "slope_cm-1_per_GPa": 7.9, "kinetic_energy_and_motion": "Pb 42%, Ti 29%, O 28%"}, {"frequency_cm-1": 116, "symmetry": "B1u", "allowed_in": "infrared", "gruneisen_parameter": 1.3, "slope_cm-1_per_GPa": 5.0, "kinetic_energy_and_motion": "Pb 45%, O 30%, Ti 25%"}, {"frequency_cm-1": 117, "symmetry": "B2u", "allowed_in": "infrared", "gruneisen_parameter": 1.2, "slope_cm-1_per_GPa": 4.9, "kinetic_energy_and_motion": "O 49%, Ti 49%"}, {"frequency_cm-1": 123, "symmetry": "Au", "allowed_in": "neither Raman nor infrared", "gruneisen_parameter": 1.0, "slope_cm-1_per_GPa": 4.3, "kinetic_energy_and_motion": "Ti 66%, O 34%"}, {"frequency_cm-1": 149, "symmetry": "Ag", "allowed_in": "Raman", "gruneisen_parameter": 1.5, "slope_cm-1_per_GPa": 7.6, "kinetic_energy_and_motion": "O 48%, Ti 34%, Pb 17%"}, {"frequency_cm-1": 156, "symmetry": "B3g", "allowed_in": "Raman", "gruneisen_parameter": 0.9, "slope_cm-1_per_GPa": 4.7, "kinetic_energy_and_motion": "Ti 55%, O 42%"}, {"frequency_cm-1": 160, "symmetry": "B2g", "allowed_in": "Raman", "gruneisen_parameter": 1.7, "slope_cm-1_per_GPa": 9.2, "kinetic_energy_and_motion": "O 62%, Ti 38%"}, {"frequency_cm-1": 192, "symmetry": "B1g", "allowed_in": "Raman", "gruneisen_parameter": 1.39, "slope_cm-1_per_GPa": 9.1, "kinetic_energy_and_motion": "Ti 52%, O 48%"}, {"frequency_cm-1": 211, "symmetry": "B1u", "allowed_in": "infrared", "gruneisen_parameter": 0.18, "slope_cm-1_per_GPa": 1.3, "kinetic_energy_and_motion": "O 61%, Ti 38%"}, {"frequency_cm-1": 232, "symmetry": "B3g", "allowed_in": "Raman", "gruneisen_parameter": 0.97, "slope_cm-1_per_GPa": 7.6, "kinetic_energy_and_motion": "O 69%, Ti 30%"}, {"frequency_cm-1": 233, "symmetry": "B3u", "allowed_in": "infrared", "gruneisen_parameter": 0.39, "slope_cm-1_per_GPa": 3.1, "kinetic_energy_and_motion": "O 91%"}, {"frequency_cm-1": 238, "symmetry": "B2u", "allowed_in": "infrared", "gruneisen_parameter": 0.51, "slope_cm-1_per_GPa": 4.1, "kinetic_energy_and_motion": "O 93%"}, {"frequency_cm-1": 257, "symmetry": "Au", "allowed_in": "neither Raman nor infrared", "gruneisen_parameter": 0.62, "slope_cm-1_per_GPa": 5.4, "kinetic_energy_and_motion": "O 87%"}, {"frequency_cm-1": 257, "symmetry": "Ag", "allowed_in": "Raman", "gruneisen_parameter": 0.2, "slope_cm-1_per_GPa": 1.8, "kinetic_energy_and_motion": "O 86%"}, {"frequency_cm-1": 270, "symmetry": "B1u", "allowed_in": "infrared", "gruneisen_parameter": 0.14, "slope_cm-1_per_GPa": 1.3, "kinetic_energy_and_motion": "O 82%, Ti 18%"}, {"frequency_cm-1": 280, "symmetry": "B2g", "allowed_in": "Raman", "gruneisen_parameter": 0.29, "slope_cm-1_per_GPa": 2.8, "kinetic_energy_and_motion": "O 62%, Ti 38%"}, {"frequency_cm-1": 292, "symmetry": "B1g", "allowed_in": "Raman", "gruneisen_parameter": 0.5, "slope_cm-1_per_GPa": 5.0, "kinetic_energy_and_motion": "O 57%, Ti 43%"}, {"frequency_cm-1": 297, "symmetry": "B3u", "allowed_in": "infrared", "gruneisen_parameter": -0.09, "slope_cm-1_per_GPa": -0.9, "kinetic_energy_and_motion": "O 77%, Ti 23%"}, {"frequency_cm-1": 298, "symmetry": "Ag", "allowed_in": "Raman", "gruneisen_parameter": 0.42, "slope_cm-1_per_GPa": 4.3, "kinetic_energy_and_motion": "O 93%"}, {"frequency_cm-1": 300, "symmetry": "B2g", "allowed_in": "Raman", "gruneisen_parameter": 0.01, "slope_cm-1_per_GPa": 0.1, "kinetic_energy_and_motion": "O 80%, Ti 20%"}, {"frequency_cm-1": 304, "symmetry": "B3g", "allowed_in": "Raman", "gruneisen_parameter": 0.61, "slope_cm-1_per_GPa": 6.3, "kinetic_energy_and_motion": "O 81%, Ti 18%"}, {"frequency_cm-1": 331, "symmetry": "B1u", "allowed_in": "infrared", "gruneisen_parameter": -0.07, "slope_cm-1_per_GPa": -0.8, "kinetic_energy_and_motion": "O 100%"}, {"frequency_cm-1": 352, "symmetry": "B3g", "allowed_in": "Raman", "gruneisen_parameter": 0.42, "slope_cm-1_per_GPa": 5.0, "kinetic_energy_and_motion": "Ti 52%, O 48%"}, {"frequency_cm-1": 377, "symmetry": "B2u", "allowed_in": "infrared", "gruneisen_parameter": 0.17, "slope_cm-1_per_GPa": 2.2, "kinetic_energy_and_motion": "O 69%, Ti 31%"}, {"frequency_cm-1": 400, "symmetry": "Ag", "allowed_in": "Raman", "gruneisen_parameter": -0.19, "slope_cm-1_per_GPa": -2.6, "kinetic_energy_and_motion": "O 65%, Ti 35%"}, {"frequency_cm-1": 430, "symmetry": "B2u", "allowed_in": "infrared", "gruneisen_parameter": 0.2, "slope_cm-1_per_GPa": 2.9, "kinetic_energy_and_motion": "O 73%, Ti 27%; stretches Ti–O"}, {"frequency_cm-1": 439, "symmetry": "Ag", "allowed_in": "Raman", "gruneisen_parameter": 0.04, "slope_cm-1_per_GPa": 0.6, "kinetic_energy_and_motion": "Ti 71%, O 29%; stretches Ti–O"}, {"frequency_cm-1": 470, "symmetry": "B1u", "allowed_in": "infrared", "gruneisen_parameter": -0.5, "slope_cm-1_per_GPa": -7.9, "kinetic_energy_and_motion": "O 66%, Ti 34%"}, {"frequency_cm-1": 475, "symmetry": "Au", "allowed_in": "neither Raman nor infrared", "gruneisen_parameter": 0.01, "slope_cm-1_per_GPa": 0.1, "kinetic_energy_and_motion": "O 79%, Ti 21%; stretches Ti–O"}, {"frequency_cm-1": 488, "symmetry": "B3u", "allowed_in": "infrared", "gruneisen_parameter": 0.05, "slope_cm-1_per_GPa": 0.8, "kinetic_energy_and_motion": "O 83%, Ti 17%; stretches Ti–O"}, {"frequency_cm-1": 510, "symmetry": "B3g", "allowed_in": "Raman", "gruneisen_parameter": 0.14, "slope_cm-1_per_GPa": 2.4, "kinetic_energy_and_motion": "O 100%; stretches Ti–O"}, {"frequency_cm-1": 515, "symmetry": "Ag", "allowed_in": "Raman", "gruneisen_parameter": 0.09, "slope_cm-1_per_GPa": 1.5, "kinetic_energy_and_motion": "O 98%; stretches Ti–O"}, {"frequency_cm-1": 612, "symmetry": "B1g", "allowed_in": "Raman", "gruneisen_parameter": -0.14, "slope_cm-1_per_GPa": -2.9, "kinetic_energy_and_motion": "O 96%; stretches Ti–O"}, {"frequency_cm-1": 615, "symmetry": "B2g", "allowed_in": "Raman", "gruneisen_parameter": -0.12, "slope_cm-1_per_GPa": -2.6, "kinetic_energy_and_motion": "O 96%; stretches Ti–O"}, {"frequency_cm-1": 640, "symmetry": "B1u", "allowed_in": "infrared", "gruneisen_parameter": 0.21, "slope_cm-1_per_GPa": 4.6, "kinetic_energy_and_motion": "O 67%, Ti 33%; stretches Ti–O"}, {"frequency_cm-1": 657, "symmetry": "B2u", "allowed_in": "infrared", "gruneisen_parameter": 0.42, "slope_cm-1_per_GPa": 9.4, "kinetic_energy_and_motion": "O 88%; stretches Ti–O"}, {"frequency_cm-1": 682, "symmetry": "B3g", "allowed_in": "Raman", "gruneisen_parameter": 0.69, "slope_cm-1_per_GPa": 16.1, "kinetic_energy_and_motion": "O 79%, Ti 20%; stretches Ti–O"}, {"frequency_cm-1": 811, "symmetry": "B2u", "allowed_in": "infrared", "gruneisen_parameter": 0.11, "slope_cm-1_per_GPa": 3.1, "kinetic_energy_and_motion": "O 79%, Ti 21%; stretches Ti–O"}, {"frequency_cm-1": 844, "symmetry": "B1u", "allowed_in": "infrared", "gruneisen_parameter": -0.04, "slope_cm-1_per_GPa": -1.1, "kinetic_energy_and_motion": "O 75%, Ti 25%; stretches Ti–O"}, {"frequency_cm-1": 865, "symmetry": "Ag", "allowed_in": "Raman", "gruneisen_parameter": -0.04, "slope_cm-1_per_GPa": -1.1, "kinetic_energy_and_motion": "O 73%, Ti 27%; stretches Ti–O"}, {"frequency_cm-1": 870, "symmetry": "B3g", "allowed_in": "Raman", "gruneisen_parameter": -0.01, "slope_cm-1_per_GPa": -0.2, "kinetic_energy_and_motion": "O 76%, Ti 24%; stretches Ti–O"}], "bulk_modulus_GPa": 29, "percent_change_of_axes_for_1_percent_of_volume": {"a": -0.14, "b": 0.07, "c": 1.06}}, "structure": {"origin_choice": 2, "cell": {"a": 3.744, "b": 11.586, "c": 5.071}, "sites": [["Pb", "2a", 0.25, 0.25, 0.1214], ["Ti", "4e", 0.25, 0.5954, 0.3965], ["O", "2b", 0.25, 0.75, 0.5317], ["O", "4e", 0.25, 0.0744, 0.4881], ["O", "4e", 0.25, 0.6158, 0.0637]], "relaxed_in": "r²SCAN", "starting_structure": "a calculated one, made by putting other elements into a structure from the Materials Project or the Crystallography Open Database and relaxing it with the learned potential PET-OMat"}, "ground_state": {"method": "r²SCAN", "program": "dft", "energy_above_hull_meV_per_atom": 39, "magnetic_order": "none"}, "notes_on_the_results": {"notes": ["In its harmonic spectrum, by frozen waves, a mode at Γ or on the zone's boundary is too soft, beside the calculation's noise, to be sure of its frequency or that it's real."]}, "run_times": {"this_property": ["r²SCAN relaxation in a fixed cell, 6 runs (16 atoms, 160 k-points): from 6 s (1 step) to 20 s (6 steps) on 16 vCPUs (AMD EPYC), summing to 75 s.", "r²SCAN DFPT Γ-point phonons with their ground state, 3 runs (16 atoms, 72 k-points): 24 to 30 s each on 16 vCPUs (AMD EPYC), summing to 84 s.", "Together these used 42 vCPU-minutes."]}}